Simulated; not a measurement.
{"formula": "BeS", "space_group": "F-43m", "property": "barrier to an ion's migration", "of": {"ion": "S", "charge": -2, "mechanism": "vacancy", "path": "the easiest"}, "method": {"name": "HSE06 in a supercell, on paths from nudged elastic bands in the learned potential PET-MAD", "program": "The DFT code, with UPET 0.3.1 and ASE 3.30 for the paths", "known_error": "In our tests on 21 barriers of charged defects in insulators, nearly all of them vacancies, HSE06 missed the measured one by 0.16 eV on average and was too low in 17, where r²SCAN missed by 0.13 eV."}, "notes": ["The barrier is the least energy, above the lowest form of one isolated vacancy, at which the hops that were found join into an endless path. The energy to make the vacancy, its binding to other defects, and zero-point motion are left out.", "The potential's own values and the size corrections come from structures that the learned potential PET-MAD relaxed and DFT didn't. The potential was trained on r²SCAN, and has no notion of charge.", "Each energy has its own size correction, for the strain between the defect and its periodic copies, which the potential finds in a cell of 324 atoms. By a sum over point charges, the charge's interaction with its copies makes the barrier too high by about 0.9 eV divided by the static permittivity, which wasn't calculated.", "HSE06 samples the supercell's whole zone with one special k-point.", "Fixed settings of the search for hops, unless a run says otherwise: BFGS relaxes the defect's forms to 0.015 eV/Å or for 150 steps, whichever comes first. A band starts with 5 to 9 images between its ends, and has springs of 1 eV/Å² and the improved tangent. FIRE moves it to 0.3 eV/Å or for 25 steps, and then, with its top image climbing and looser limits for the others, to 0.04 eV/Å or for 80 steps. A band that passes a resting place is split there. A top image that hasn't settled is then moved on its own, by BFGS. A hop is given up if its ends relax to other places, if over 0.12 eV/Å is left on its top image, or if an atom jumps over 2.2 Å between images. In a larger cell BFGS relaxes each form and saddle to 0.01 eV/Å or for 110 steps, with a saddle kept from moving along its band. Any band still running 120 minutes into the search is stopped, and so is any relaxation at 180 minutes.", "Fixed settings of DFT's correction of a hop: it takes up to 10 quasi-Newton steps, which start from the potential's force constants and move no atom over 0.2 Å. They end once the next is predicted to change the energy by under 0.02 eV, or 0.06 after the last that is allowed, and that change is added. A saddle whose first forces reach 0.15 eV/Å (rms) is also tested by a step off it, if any step is left. HSE06 takes its own such steps after the semilocal functional's, from that one's geometry and force constants wherever it has settled the cell.", "The remaining notes are on the crystal's structure and ground state.", "The gap in r²SCAN is typically 20 to 30% too narrow, by our tests."], "caution": "Some of these results are doubtful; see the notes after them.", "values": {"barrier_eV": 2.5, "path_crosses_the_crystal": "in all three directions", "hops_calculated_in_DFT": [{"between": "two S sites", "length_Å": 3.44, "direction": "along ⟨110⟩", "saddle_above_the_lowest_form_eV": 2.5}], "neighbours_of_the_moving_ion": {"at_the_limiting_saddle": "1 Be at 1.95 Å", "nearest_other_atom_there": "Be at 2.56 Å", "nearest_Be_there_had_they_not_moved": "1.52 Å", "nearest_Be_when_it_is_on_its_lattice_site": "4 at 2.11 Å"}, "size_correction_in_the_barrier_eV": -0.07, "by_the_learned_potential_alone": {"barrier_eV": 2.29, "energies_along_the_limiting_hop_without_size_correction_eV": [0.47, 0.51, 0.59, 0.17, 0.0, 0.83, 1.77, 2.36, 1.81, 0.86, 0.0, 0.17, 0.59, 0.51, 0.47], "limiting_hop_bows_by_Å": 0.3}}, "structure": {"cell": {"a": 4.869}, "sites": [["Be", "4a", 0, 0, 0], ["S", "4c", 0.25, 0.25, 0.25]], "relaxed_in": "r²SCAN", "starting_structure": "a measured one from the Crystallography Open Database"}, "ground_state": {"method": "r²SCAN", "program": "dft", "energy_above_hull_meV_per_atom": 0, "magnetic_order": "none"}, "notes_on_the_results": {"notes": ["The supercell has 54 atoms and repeats every 10.3 Å, with the crystal's lattice held. The vacancy is made by removing S²⁻, against a uniform background charge, so no polaron goes with it. The lattice is r²SCAN's, and HSE06's own could give another barrier. The potential has no notion of charge, so its own energies may be those of another charge.", "For the vacancy, DFT's energy is that of a structure which the potential relaxed and DFT didn't, since DFT's forces on it were already small.", "In the potential, and before any correction for the cell's size, the limiting hop has a resting place on the way, 2.36 eV below the saddle.", "For comparison, r²SCAN by the DFT code puts the limiting saddle 2.43 eV above the same form of the vacancy, with the same correction for the cell's size, where HSE06 has 2.50. The semilocal functional's forces were already small for the vacancy, which it left as the potential had relaxed it.", "On the vacancy as the potential had relaxed it, HSE06 found forces of 0.09 eV/Å (rms), so small that the gain from relaxing was only estimated. On the saddle as r²SCAN had relaxed it, HSE06 found forces of 0.03 eV/Å (rms), so small that the gain from relaxing was only estimated.", "In the potential the limiting hop starts and ends above the vacancy's lowest form, with the atoms round it relaxed differently. DFT started the vacancy only from the potential's lowest form, which needn't be the lowest in DFT.", "In the supercell the potential has 2.36 eV for the saddle that limits its own easiest path, and on the same structures, with no atom moved, a second potential, PET-OMat, has 2.21 eV.", "The search follows a limited number of forms and hops, and can miss a lower path. Of 2 candidate hops, 1 was followed to a saddle."]}, "run_times": {"this_property": ["HSE06 single point, 3 runs: from 3 s (2 atoms, 5×5×5 k-mesh) to 12 s (53 atoms, 1 k-point, charged cell) on 16 vCPUs (AMD EPYC), summing to 24 s.", "r²SCAN single point, 4 runs: from 3 s (2 atoms, 5×5×5 k-mesh) to 12 s (53 atoms, 1 k-point, charged cell) on 4 vCPUs (Intel Xeon), summing to 33 s.", "The learned potential PET-MAD, relaxations and nudged elastic bands for a vacancy's hops (53 atoms, at least 1 path, minima and saddles relaxed again with 323 atoms): 3.5 min on 16 vCPUs (AMD EPYC).", "The learned potential PET-MAD, finite-difference Hessian to precondition DFT's steps, 2 runs (53 atoms): 30 to 37 s each on 4 vCPUs (AMD EPYC).", "Together these used 69 vCPU-minutes."]}}